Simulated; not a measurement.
{"formula": "InGaS3", "space_group": "P6_1", "property": "refractive index and optical absorption", "method": {"name": "r²SCAN by independent particles, moved to HSE06's gap, without excitons, local fields, phonons or spin–orbit coupling", "program": "dft", "known_error": "In our tests on 54 crystals with direct gaps over 1.2 eV, it missed the refractive index measured below the gap by 3% on average, while Abbe numbers were about a quarter too high, and absorption near the edge was often only half the measured."}, "notes": ["The onsets share the error of HSE06's gap. In our tests on 150 semiconductors to which it gave 1 to 4 eV, HSE06 missed the measured gap by 0.3 eV on average, and was up to about 1 eV too narrow in ionic ones.", "The remaining notes are on the crystal's structure and ground state.", "The gap in r²SCAN is typically 20 to 30% too narrow, by our tests."], "values": {"refractive_index_at_long_wavelengths": 2.34, "electronic_permittivity": 5.49, "refractive_index_at_589_nm": 2.46, "refractive_index_at_589_nm_by_polarisation": {"across c": 2.47, "along c": 2.45}, "birefringence_at_long_wavelengths": 0.008, "birefringence_at_589_nm": 0.015, "abbe_number": 15, "onset_of_direct_absorption_at_1_per_μm_eV": 3.3, "onset_above_band_gap_eV": 0.14, "onset_of_direct_absorption_at_10_per_μm_eV": 3.85, "direct_absorption_at_589_nm_per_μm": 0, "efficiency_of_an_ideal_solar_cell_0.5_μm_thick_by_direct_absorption_percent": 2.3}, "structure": {"cell": {"a": 6.777, "c": 18.056}, "sites": [["In", "6a", 0.003, 0.3323, 0], ["Ga", "6a", 0.0152, 0.3319, 0.6387], ["S", "6a", 0.0021, 0.7074, 0.011], ["S", "6a", 0.0295, 0.6596, 0.3523], ["S", "6a", 0.0399, 0.366, 0.1489]], "relaxed_in": "r²SCAN", "starting_structure": "a calculated one from the Materials Cloud three-dimensional crystals database, as copied in the data set Massive Atomic Diversity"}, "ground_state": {"method": "r²SCAN", "program": "dft", "energy_above_hull_meV_per_atom": 0, "magnetic_order": "none"}, "notes_on_the_results": {"notes": ["Every transition is moved up by 0.56 eV, which makes the least direct gap 3.20 eV, as in HSE06. The band gap in HSE06 is 3.16 eV, and without phonons nothing is absorbed between the two.", "The transition across r²SCAN's least direct gap, at Γ, is allowed: its Kane energy 2|p|²/m is 1.55 eV, as a mean over polarisations (0.00 across c and 4.6 along c). Another strong transition lies only 0.11 eV higher, and isn't counted.", "Some polarisation reaches 1 per μm at 3.23 eV, and at 3.31 eV all of them do, a spread of 0.09 eV. By axis, it is first reached at 3.31 eV across c and 3.23 eV along c.", "Up to 10 eV, the mean ε₂, smoothed, has a peak of 9.3 at 6.6 eV.", "Sunlight (AM1.5G) offers 1.2 mA/cm² above the band gap of 3.16 eV, of which a film 500 nm thick on a mirror, with no reflection at its front, absorbs 0.9. With only the radiative loss of a perfect absorber with that gap, a film's efficiency would be 2.3%."]}, "run_times": {"this_property": ["HSE06 single point with band energies (30 atoms, 32 k-points, bands at 3 k-points): 63 s on 32 vCPUs (AMD EPYC).", "r²SCAN single point with independent-particle optics, 2 runs (30 atoms, 32 k-points): 1.7 min (1 k-point for the optics, 59 empty bands) and 57 min (132 empty bands) on 4 vCPUs (AMD EPYC).", "Together these used 4.5 vCPU-hours."]}}